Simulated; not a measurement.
{"molecule": "La(SH)2", "what": "How bis(sulfanyl)lanthanum ionises, takes up an electron and breaks into ions, in the gas", "formula": "H2LaS2", "ligands": {"SH": "sulfanyl"}, "about": "Each species is calculated as one molecule in vacuum, in its lowest form found. Molecules are chosen to fill series, and some have never been made.", "series": ["The ions of M(SH)2, in the gas", "The ions of LaX2, in the gas", "The ions of La(SH)ₙ, in the gas", "Ions by the loss of SH from M(SH)2, in the gas", "Ions by the loss of X from LaX2, in the gas", "Ions by the loss of SH from La(SH)ₙ, in the gas"], "method": {"program": "PySCF 2.15.1, with density fitting. Our own code converges most of its orbitals, by direct minimisation, moves the atoms, and does some of its sums in a faster order.", "structures": "Relaxed in ωB97X-D3(BJ) and def2-TZVP (def2-SVP on C and H past 12 atoms), with core potentials beyond Kr, and with diffuse s and p functions for an anion. Differences of its forces gave the harmonic vibrations. Hirshfeld's charges and spins rest on spherical, spin-restricted Hartree–Fock atoms in their ground configurations, with fractional fillings.", "search": "A neutral's shapes, conformers and spins were searched with the learned potential OrbMol-v2, and then with DFT. Each ion was relaxed in its likely spins, first in def2-SVP, from the neutral's structure, from forms that the potential proposed and, with up to 8 atoms, from stretched and bent ones. It's the lowest form that any start reached, even if its bonds changed. Other isomers weren't searched for, and may lie lower.", "energies": "Differences of single points on those structures, with all electrons and scalar relativity (X2C), in x2c-TZVPPall with diffuse s, p and d functions (on H, x2c-TZVPall with a diffuse s). Each electronic state is the lowest found in ωB97X-D3(BJ), and the other methods start from it. Open shells are unrestricted, and so is a singlet where that was found to lower it. The main method is ωB97M-V, whose VV10 term is added after convergence, and B2GP-PLYP is a double hybrid. Each species has the spin that is lowest in ωB97M-V, unless all three other functionals put another lower. PBE0, and r²SCAN more so, tend to spread a hole or an extra electron too widely, which makes such ions too stable. An anion counts only if it holds its electron, in ωB97M-V and at its own structure, since the energy of one that doesn't depends on the basis.", "CCSD(T)": "On BHandHLYP's determinant of the same state, in x2c-QZVPPall with diffuse s to f functions (on H, x2c-TZVPPall with diffuse s and p). The empty orbitals are cut to the natural ones with fillings over about 10⁻⁴, and MP2 adds the rest. The valence is correlated, with the outer core of groups 1 to 12 and the filled d shell of groups 13 and 14. It isn't extrapolated to a complete basis.", "shared_terms": "Every method's value includes the same spin–orbit shift, from two-component X2C with Boettger's screening, in a split-valence basis, with 30% exact and 70% non-collinear Slater exchange, whose spin part is scaled where a transition metal's spin would otherwise change. In tests that scaling itself lowered a state by up to 0.14 eV (2% of an ionisation energy), and which states had it isn't recorded. The shift can also miss much of a degenerate level's lowering, which matters most in small radicals of heavy metals. Adiabatic values and thresholds are for 0 K, with the same unscaled zero-point energies. Vertical ones have none. An affinity is positive where the anion lies below the neutral.", "neutrals_whose_search_was_refined_in_PBE0-D3(BJ)_in_dft": ["La(SH)2", "SH"]}, "checks_against_measurements": ["On 24 measured vertical ionisation energies of transition metals' compounds (d⁰ and d¹⁰ halides and oxides, metallocenes and two carbonyls), ωB97M-V is off by a mean of 0.22 eV (2.3%), which passes the limit of 5% that was set beforehand, as do its trends. It had no case like this one, so this counts as unchecked.", "On 23 measured adiabatic ionisation energies of transition metals' compounds (small oxides, carbonyls, Cp compounds and three monofluorides), ωB97M-V is off by a mean of 0.22 eV (2.9%), which passes the limit of 5% that was set beforehand, as do its trends. It had no case like this one, so this counts as unchecked.", "On 36 measured adiabatic electron affinities of transition metals' compounds (mostly oxides and carbonyls, with only two halides), ωB97M-V is off by a mean of 0.20 eV (9.8%), which passes the limit of 12% that was set beforehand, as do its trends. It had no case like this one, so this counts as unchecked.", "On 14 measured vertical detachment energies (two thirds of them of metal halides' closed-shell anions), ωB97M-V is off by a mean of 0.13 eV (2.7%), but that is too few to judge. It gave no value for 1 more. Its mean signed error is -2.0%, and its largest is 0.22 eV. Its differences between related molecules are 17% off, and 5 of the 5 that are clearly not zero have the right sign. The other methods' mean errors are PBE0-D3(BJ) 11.1% on 14, r²SCAN-D4 15.0% on 14, B2GP-PLYP-D3(BJ) 5.4% on 14, CCSD(T) 1.2% on 14.", "On 16 measured thresholds of dissociative ionisation (of halomethanes, three hydrides and three carbonyls), ωB97M-V is off by a mean of 0.25 eV (2.1%), which passes the limit of 3% that was set beforehand, as do its trends. It had no case like this one, so this counts as unchecked.", "Vertical affinities and the other thresholds have no check of their own."], "check_of_the_search": "120 of these molecules, of up to 25 atoms, were drawn at random and calculated again from other starts, with twice the search. Of 63 main-group ones, 59 kept their ionisation energies and adiabatic affinity within 0.05 eV (about 0.5% of an ionisation energy), and in 1 a value changed by over 0.2 eV or only one search found the ion. Of 57 with a transition metal, 54 kept their ionisation energies and adiabatic affinity within 0.05 eV (about 0.5% of an ionisation energy), and in none a value changed by over 0.2 eV or only one search found the ion.", "check_in_a_second_code": "Psi4 1.11 repeated ωB97M-V's single points for 56 small molecules drawn at random, from its own first guess and with no search for the electronic state. Of 99 adiabatic ionisation energies and affinities, 88 agree within 0.02 eV (about 0.2% of an ionisation energy, or 1% of an affinity), and 9 differ by over 0.1 eV. In 8 of those Psi4's total energies are the higher, as they would be if it stopped in a higher state. The median difference is 0.3 meV. ", "doubts": ["Some of these results are doubtful; see the notes after them."], "ionisation": {"vertical_ionisation_energy": {"eV": {"ωB97M-V": 5.7, "PBE0-D3(BJ)": 5.8, "r²SCAN-D4": 5.79, "B2GP-PLYP-D3(BJ)": 5.78, "CCSD(T)": 5.79}, "agreement": "They agree on its sign, and span 0.10 eV (2% of ωB97M-V's).", "of_which_eV": {"spin–orbit": 0.0}}, "adiabatic_ionisation_energy": {"eV": {"ωB97M-V": 5.55, "PBE0-D3(BJ)": 5.62, "r²SCAN-D4": 5.62, "B2GP-PLYP-D3(BJ)": 5.61, "CCSD(T)": 5.63}, "agreement": "They agree on its sign, and span 0.08 eV (1% of ωB97M-V's).", "of_which_eV": {"zero-point": 0.01, "spin–orbit": -0.01}}, "the_ion's_relaxation_from_the_neutral's_structure_in_ωB97M-V_eV": -0.16, "the_orbital_that_is_emptied_in_ωB97M-V": {"percent_on": {"La 6s": 51, "La 5d": 40, "beyond the free atoms' filled and partly filled shells": 8}, "rms_radius_Å": 2.2, "without_that_electron_it_is_a": "singlet"}}, "attachment": {"vertical_electron_affinity": {"eV": {"ωB97M-V": 1.13, "PBE0-D3(BJ)": 1.07, "r²SCAN-D4": 1.03, "B2GP-PLYP-D3(BJ)": 1.12, "CCSD(T)": 1.32}, "agreement": "They agree on its sign, and span 0.29 eV (26% of ωB97M-V's).", "of_which_eV": {"spin–orbit": 0.02}}, "adiabatic_electron_affinity": {"eV": {"ωB97M-V": 1.32, "PBE0-D3(BJ)": 1.13, "r²SCAN-D4": 0.94, "B2GP-PLYP-D3(BJ)": 1.28, "CCSD(T)": 1.46}, "agreement": "They agree on its sign, and span 0.52 eV (39% of ωB97M-V's).", "of_which_eV": {"zero-point": 0.01, "spin–orbit": 0.0}}, "anion's_vertical_detachment_energy": {"eV": {"ωB97M-V": 1.35, "PBE0-D3(BJ)": 1.22, "r²SCAN-D4": 1.04, "B2GP-PLYP-D3(BJ)": 1.33, "CCSD(T)": 1.48}, "agreement": "They agree on its sign, and span 0.44 eV (33% of ωB97M-V's).", "of_which_eV": {"spin–orbit": 0.0}}, "the_ion's_relaxation_from_the_neutral's_structure_in_ωB97M-V_eV": -0.21, "the_extra_electron's_orbital_in_the_relaxed_anion_in_ωB97M-V": {"percent_on": {"La 6s": 65, "La 5d": 25, "beyond the free atoms' filled and partly filled shells": 7}, "rms_radius_Å": 2.7, "without_that_electron_it_is_a": "doublet"}}, "breaking": {"a_threshold_is": "The least energy that an electron has to bring, for two parts at rest in their lowest forms. An ion can appear later than that, since no barrier or rate of breaking is calculated, and attachment happens only at the molecule's resonances, which aren't calculated either. A negative threshold means that the step gives out energy. To break a bond into neutrals or an ion pair, an electron usually has to excite the molecule first, which can take several eV more than the energy given. Only the breaks that are listed were calculated, and another, such as one within a ligand or the loss of H2 or HX, may need less.", "breaks": [{"parts": [{"species": "La(SH)", "name": "(sulfanyl)lanthanum", "spins": {"La(SH)": "singlet", "La(SH)⁺": "doublet", "La(SH)⁻": "doublet"}, "in_ωB97M-V_eV": {"adiabatic ionisation energy": 5.61, "adiabatic electron affinity": 0.79}}, {"species": "SH", "name": "sulfanyl radical", "spins": {"SH": "doublet", "SH⁺": "triplet", "SH⁻": "singlet"}, "in_ωB97M-V_eV": {"adiabatic ionisation energy": 10.39, "adiabatic electron affinity": 2.27}}], "thresholds": [{"bond dissociation energy at 0 K": "La(SH)2 → La(SH) + SH", "eV": {"ωB97M-V": 3.71, "PBE0-D3(BJ)": 3.79, "r²SCAN-D4": 3.75, "B2GP-PLYP-D3(BJ)": 3.85, "CCSD(T)": 3.69}, "agreement": "They agree on its sign, and span 0.16 eV (4% of ωB97M-V's).", "of_which_eV": {"zero-point": -0.09, "spin–orbit": -0.07}}, {"dissociative ionisation": "e⁻ + La(SH)2 → La(SH)⁺ + SH + 2 e⁻", "eV": {"ωB97M-V": 9.33, "PBE0-D3(BJ)": 9.42, "r²SCAN-D4": 9.39, "B2GP-PLYP-D3(BJ)": 9.52, "CCSD(T)": 9.43}, "agreement": "They agree on its sign, and span 0.19 eV (2% of ωB97M-V's).", "of_which_eV": {"zero-point": -0.07, "spin–orbit": -0.03}, "dissociation_energy_of_La(SH)2⁺_into_these_in_ωB97M-V_eV": 3.78}, {"dissociative ionisation": "e⁻ + La(SH)2 → La(SH) + SH⁺ + 2 e⁻", "eV": {"ωB97M-V": 14.1, "PBE0-D3(BJ)": 14.15, "r²SCAN-D4": 14.13, "B2GP-PLYP-D3(BJ)": 14.14, "CCSD(T)": 14.03}, "agreement": "They agree on its sign, and span 0.12 eV (1% of ωB97M-V's).", "of_which_eV": {"zero-point": -0.1, "spin–orbit": -0.05}, "dissociation_energy_of_La(SH)2⁺_into_these_in_ωB97M-V_eV": 8.56}, {"dissociative attachment": "e⁻ + La(SH)2 → La(SH)⁻ + SH", "eV": {"ωB97M-V": 2.92, "PBE0-D3(BJ)": 2.94, "r²SCAN-D4": 2.93, "B2GP-PLYP-D3(BJ)": 3.08, "CCSD(T)": 2.72}, "agreement": "They agree on its sign, and span 0.36 eV (12% of ωB97M-V's).", "of_which_eV": {"zero-point": -0.08, "spin–orbit": -0.11}, "dissociation_energy_of_La(SH)2⁻_into_these_in_ωB97M-V_eV": 4.24}, {"dissociative attachment": "e⁻ + La(SH)2 → La(SH) + SH⁻", "eV": {"ωB97M-V": 1.45, "PBE0-D3(BJ)": 1.6, "r²SCAN-D4": 1.55, "B2GP-PLYP-D3(BJ)": 1.67, "CCSD(T)": 1.44}, "agreement": "They agree on its sign, and span 0.23 eV (16% of ωB97M-V's).", "of_which_eV": {"zero-point": -0.09, "spin–orbit": -0.05}, "dissociation_energy_of_La(SH)2⁻_into_these_in_ωB97M-V_eV": 2.77}, {"ion pair": "e⁻ + La(SH)2 → La(SH)⁺ + SH⁻ + e⁻", "eV": {"ωB97M-V": 7.06, "PBE0-D3(BJ)": 7.23, "r²SCAN-D4": 7.18, "B2GP-PLYP-D3(BJ)": 7.34, "CCSD(T)": 7.18}, "agreement": "They agree on its sign, and span 0.28 eV (4% of ωB97M-V's).", "of_which_eV": {"zero-point": -0.08, "spin–orbit": -0.01}}]}], "notes": ["In ωB97M-V the lowest dissociative ionisation here is e⁻ + La(SH)2 → La(SH)⁺ + SH + 2 e⁻, at 9.33 eV. It's the lowest in the other methods too.", "In ωB97M-V the lowest dissociative attachment here is e⁻ + La(SH)2 → La(SH) + SH⁻, at 1.45 eV. It's the lowest in the other methods too."]}, "structures": [{"species": "La(SH)2", "spin": "doublet", "⟨S²⟩_in_ωB97M-V": 0.75, "in_ωB97X-D3(BJ)": {"parts": [{"part": "La", "count": 1, "Hirshfeld_charge_e": 0.57, "Hirshfeld_spin": 0.95}, {"part": "SH", "count": 2, "distances_Å": {"La–S": 2.657}, "Hirshfeld_charge_e": -0.28, "Hirshfeld_spin": 0.02}], "angles_degrees": {"S–La–S": [112]}, "zero_point_energy_eV": 0.455, "harmonic_wavenumbers_cm⁻¹": "52 90 158 327 334 434 534 2675 2740", "atoms_Å": "La 0.000 0.000 0.000; S 0.428 -2.621 0.077; H 1.747 -2.527 -0.153; S 2.278 1.356 -0.061; H 2.143 1.684 1.241"}}, {"species": "La(SH)2⁺", "spin": "singlet", "spins_relaxed": ["singlet", "triplet"], "starts_relaxed": {"by the learned potential": 26, "by DFT": 7}, "in_ωB97X-D3(BJ)": {"parts": [{"part": "La", "count": 1, "Hirshfeld_charge_e": 1.25}, {"part": "SH", "count": 2, "distances_Å": {"La–S": 2.577}, "Hirshfeld_charge_e": -0.12}], "angles_degrees": {"S–La–S": [109]}, "zero_point_energy_eV": 0.469, "harmonic_wavenumbers_cm⁻¹": "82 174 198 354 379 395 525 2719 2732", "atoms_Å": "La 0.000 0.000 0.000; S 0.876 -2.418 0.173; H 2.130 -2.121 0.558; S 1.895 1.616 0.663; H 2.826 0.681 0.926"}}, {"species": "La(SH)2⁻", "spin": "singlet", "spins_relaxed": ["singlet", "triplet"], "electronic_energies_of_other_low_spins_over_this_one_eV": {"triplet": {"ωB97M-V": 0.48, "PBE0-D3(BJ)": 0.16, "r²SCAN-D4": -0.07, "B2GP-PLYP-D3(BJ)": 0.4}}, "starts_relaxed": {"by the learned potential": 44, "by DFT": 12}, "in_ωB97X-D3(BJ)": {"parts": [{"part": "La", "count": 1, "Hirshfeld_charge_e": -0.15}, {"part": "SH", "count": 2, "distances_Å": {"La–S": 2.715}, "Hirshfeld_charge_e": -0.43}], "angles_degrees": {"S–La–S": [135]}, "zero_point_energy_eV": 0.449, "harmonic_wavenumbers_cm⁻¹": "53 57 132 289 292 522 656 2616 2621", "atoms_Å": "La 0.000 0.000 0.000; S 0.335 -2.654 -0.462; H -0.986 -2.823 -0.218; S 1.625 2.174 -0.055; H 0.565 2.924 0.329"}}], "notes_on_the_results": {"doubts": ["The methods disagree on the spin of La(SH)2⁻: the triplet is lower in r²SCAN-D4, by up to 0.07 eV. The relaxed La(SH)2⁻ is taken as the singlet in every method.", "In ωB97M-V, La(SH) is a mixture of spins (⟨S²⟩ is 0.26, against 0.00 for a pure singlet), and no energy is corrected for that.", "In the reference determinant of B2GP-PLYP-D3(BJ), La(SH)⁻ is a mixture of spins (⟨S²⟩ is 1.12, against 0.75 for a pure doublet), which makes B2GP-PLYP-D3(BJ) less sure."]}, "run_times": ["ωB97X-D3(BJ) relaxations of a neutral species, with its vibrations, and its single points in four functionals and with spin–orbit coupling, and its ions at that structure, its Hartree–Fock orbitals and its dipole in small fields, in PySCF, 3 runs (2 to 5 atoms): 40 to 916 s each on 4 vCPUs (AMD EPYC).", "CCSD(T) in a quadruple-zeta basis, in PySCF, 3 runs (5 atoms): 134 to 525 s each on 8 vCPUs (AMD EPYC).", "search over the ions' shapes, conformers and spins, with the learned potential OrbMol-v2, 2 runs (3 to 5 atoms): 18 to 26 s each on 4 vCPUs (AMD EPYC).", "ωB97X-D3(BJ) relaxations of a cation, with its vibrations, and its single points in four functionals and with spin–orbit coupling, in PySCF, 3 runs (2 to 5 atoms): 25 to 434 s each on 4 vCPUs (AMD EPYC).", "ωB97X-D3(BJ) relaxations of an anion, with its vibrations, and its single points in four functionals and with spin–orbit coupling, in PySCF, 3 runs (2 to 5 atoms): 28 to 849 s each on 4 vCPUs (AMD EPYC).", "search over shapes, conformers and spins, with the learned potential OrbMol-v2 (3 atoms): 13 s on 4 vCPUs (AMD EPYC).", "CCSD(T) in a quadruple-zeta basis, in PySCF, 6 runs (2 to 3 atoms): 8 to 396 s each on 4 vCPUs (AMD EPYC)."]}